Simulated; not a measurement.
{"formula": "CaMg(CO3)2", "space_group": "R-3", "property": "the elastic constants, and the bulk, shear and Young's moduli", "method": {"name": "small strains, starting from the crystal as relaxed in optB86b-vdW", "program": "VASP 6.6.1", "run_in": "optB86b-vdW", "as_run": ["VASP strained the relaxed crystal, in optB86b-vdW."], "by_quantity": ["bulk modulus: optB86b-vdW, Hill's mean"], "in_general": "The cell is strained slightly along each independent direction, its atoms are relaxed, and the elastic constants are read from the stresses, in the ground state's own method and magnetic order. The moduli are Hill's means for a dense polycrystal at 0 K. They say how a perfect crystal gives at first, and nothing of when it yields or breaks. Our DFT code, VASP or ABINIT gives the forces and stresses, and our own scripts fit the constants to them. Outside our DFT code they also relax the atoms, and they correct VASP's stress for its cutoff."}, "notes": ["VASP strained the relaxed crystal, in optB86b-vdW."], "values": {"bulk_modulus_in_GPa": 96, "shear_modulus_in_GPa": 47, "Young's_modulus_in_GPa": 120}, "structure": {"cell": {"a": 4.828, "c": 15.898}, "sites": [["Ca", "3a", 0, 0, 0], ["Mg", "3b", 0, 0, 0.5], ["C", "6c", 0, 0, 0.243], ["O", "18f", 0.0324, 0.2828, 0.2441]], "relaxed_in": "optB86b-vdW", "starting_structure": "a measured one from the Crystallography Open Database"}, "notes_on_the_results": {"notes": ["Elastic constants in GPa (atoms relaxed under strains of about 1%, x along a and y in the plane of a and b): C₁₁ = 205, C₁₂ = 69.3, C₁₃ = 60.2, C₃₃ = 111, C₄₄ = 41.8, C₁₄ = 20.7, C₁₅ = −12.6.", "A polycrystal, by Hill's mean: bulk modulus 95.6 GPa, shear modulus 46.6 GPa, Young's modulus 120 GPa, Poisson's ratio 0.29."]}, "run_times": {"this_calculation": ["The learned potential PET-OMat, finite-difference Hessian to precondition DFT's relaxation, 4 runs (10 atoms): 9 to 10 s each on 4 vCPUs (Intel Xeon), summing to 38 s.", "VASP, optB86b-vdW relaxation in a fixed cell for the elastic constants, 4 runs (10 atoms, 196 k-points): from 2.8 min (2 steps) to 6.7 min (3 steps) on 16 vCPUs, summing to 16 min.", "Together these used 4.2 vCPU-hours."]}}